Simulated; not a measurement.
{"formula": "Ba5Dy8Zn4O21", "space_group": "I4/m", "property": "lattice thermal conductivity", "of": {"temperature_K": 600}, "method": {"name": "the phonons' Boltzmann equation with three-phonon, four-phonon and isotope scattering, and wave-like tunnelling between branches, on forces from r²SCAN", "program": "Our DFT code, phono3py 4.13 and FourPhonon 1.3, with our own scripts for the force constants", "known_error": "Our test against measurement left out runs that failed such a check."}, "notes": ["An element's sites are numbered in the order in which the structure lists them.", "Wavevectors q are in the reciprocal axes of the conventional cell.", "Our tests of these vibrations against measurement had no crystal with a partly filled 4f shell in the core.", "The remaining notes are on the crystal's structure and ground state.", "Dy is calculated as trivalent, with its 4f electrons held in the core, so their moment and levels are left out. Its PAW file is pslibrary's, regenerated with an added f projector that was set by agreement with VASP.", "The gap in r²SCAN is usually too narrow, but the 4f levels that are left out, above all Pr's and Tb's, can really lie inside a wide gap, and make the real one narrower still."], "caution": "Some of these results are doubtful; see the notes after them.", "values": {"conductivity_W_per_m_K": null}, "structure": {"cell": {"a": 13.743, "c": 5.701}, "sites": [["Ba", "2a", 0, 0, 0], ["Ba", "8h", 0.1392, 0.4649, 0], ["Dy", "8h", 0.1676, 0.7527, 0], ["Dy", "8h", 0.3571, 0.5881, 0], ["Zn", "8h", 0.0406, 0.2509, 0], ["O", "2b", 0, 0, 0.5], ["O", "8h", 0.037, 0.6284, 0], ["O", "16i", 0.0476, 0.8221, 0.2491], ["O", "16i", 0.1476, 0.2583, 0.2467]], "relaxed_in": "r²SCAN", "starting_structure": "a measured one from the Crystallography Open Database"}, "ground_state": {"method": "r²SCAN", "program": "our DFT code", "energy_above_hull_meV_per_atom": 0, "magnetic_order_without_4f_moments": "none"}, "notes_on_the_results": {"notes": ["The conductivity isn't settled, since the mesh of phonons is too coarse for it.", "The solution itself came to 2.07 W/(m K), as a mean over directions. That and the figures below may be far off, and count as no values. The force constants were fitted to the forces in 38 randomly displaced supercells, with Born charges found by perturbation theory in our DFT code with r²SCAN.", "By direction, the solution came to 1.93 W/(m K) in the plane of a and b, and 2.34 along c.", "The heat capacity is 2.79 MJ/(m³ K). In displacements as large as classical thermal motion's, the cubic forces are 21% of the harmonic ones. The strongest bonds set that figure, which says little of a loosely held atom. Over all the modes, most of which carry little heat, the phonons' widths are on average 6.5% of their frequencies. Four-phonon collisions make 11% of the scattering of those that carry the heat.", "Half of the heat is carried by phonons below 47 cm⁻¹, and nine tenths below 156, in a spectrum that reaches 610. Half is carried by free paths of over 23 nm, in modes that hold 0.42% of the heat capacity. Half is carried by phonons that are faster than 2.7 km/s, and half by those that live longer than 6.6 ps. These medians follow whichever modes still carry the heat, so more scattering can raise them.", "By frequency, in steps of 50 cm⁻¹ from zero, the shares of the heat are 55, 30, 4, 3, 2, 1 and 2%, with 3% above 350. By branch, counted from the lowest at each wavevector, the first 6 carry 20, 27, 26, 4, 2 and 1%, and the other 108 together 20%.", "These are the 8 modes with the largest shares of the heat on this mesh of 126 wavevectors, each with its number of equivalent wavevectors, its frequency, speed and lifetime, and their joint share: branch 3 at q = (1/3, 0, 0), ×4, 43 cm⁻¹, 5.1 km/s, 14 ps, 12.5%; branch 2 at q = (1/3, 0, 1/7), ×8, 38 cm⁻¹, 3.0 km/s, 13 ps, 6.7%; branch 3 at q = (1/3, 0, 1/7), ×8, 59 cm⁻¹, 4.7 km/s, 4.8 ps, 5.9%; branch 3 at q = (0, 0, 1/7), ×2, 50 cm⁻¹, 5.6 km/s, 9.0 ps, 4.9%; branch 2 at q = (1/3, 0, 0), ×4, 23 cm⁻¹, 2.8 km/s, 16 ps, 4.1%; branch 2 at q = (1/3, 1/3, 0), ×4, 34 cm⁻¹, 2.8 km/s, 18 ps, 4.0%; branch 1 at q = (1/3, 0, 0), ×4, 19 cm⁻¹, 2.4 km/s, 19 ps, 3.5%; branch 1 at q = (1/3, 1/3, 1/7), ×8, 39 cm⁻¹, 2.6 km/s, 9.8 ps, 3.5%. The modes nearest Γ also stand for the longer waves that the mesh misses, so their shares, and those of the lowest frequencies, depend on the mesh.", "It would be 8% higher without four-phonon scattering, the same with one isotope of each element, and the same by relaxation times, which treat every collision as resisting the flow. Tunnelling between modes gives 35% of it, or 0.72 W/(m K), which is left out of the shares of the heat above. Our own correction for the longest sound waves, which phono3py's mesh samples poorly, gives 14% of the conductivity. In grains of 100 nm, whose walls scatter every phonon, it is 1.75 W/(m K), or 85% as much. That includes 0.72 W/(m K) of tunnelling, which was calculated again with the walls' scattering added to the modes' widths. Of the heat in those grains, tunnelling aside, half is carried below 52 cm⁻¹ and nine tenths below 210, and the lowest three branches carry 66%. With tunnelling, the conductivity within such a grain is 1.60 W/(m K) along a, 1.60 along b and 2.06 along c. Tunnelling isn't calculated again for the mean values without four-phonon scattering and with one isotope of each element, but is held at 0.72 W/(m K).", "By the fitted force constants, the lowest optical mode at Γ is 66 cm⁻¹, moving the atoms mostly along c, with 80% of its kinetic energy on Dy (55% on Dy1 and 25% on Dy2) and 12% on O; and the lowest mode of the waves that double the cell, at q = (1/2, 1/2, 0), is 36 cm⁻¹, moving the atoms mostly along c, with 58% of its kinetic energy on Dy (31% on Dy2 and 26% on Dy1), 18% on Ba (10% on Ba2), 14% on O and 10% on Zn. Under 40 cm⁻¹ the fit can be off by tens of cm⁻¹, and can hide a weak instability. A mode can be low because its atoms are heavy, so these shares needn't show which atom is held most loosely.", "At 600 K its phonons are strongly damped. Heat then also shifts their frequencies, which is left out, and can change the value by a third or more. The 4f levels of Dy, which scatter phonons and hold heat in a real crystal, are left out.", "A separate calculation of its harmonic spectrum, by frozen waves, found no imaginary mode at its own wavevectors."]}, "run_times": {"this_property": ["Drawing of randomly displaced supercells: 2 s on 4 vCPUs (AMD EPYC).", "Our DFT code, r²SCAN single point, 40 runs: from 15 s (114 atoms, 3 k-points) to 70 s (190 atoms, 2 k-points) on 16 vCPUs, summing to 19 min.", "Our DFT code, r²SCAN single point, 2 runs (114 atoms, 1 k-point): 22 to 23 s each on 4 vCPUs (AMD EPYC).", "Our DFT code, r²SCAN DFPT permittivity and Born charges with their ground state (38 atoms, 24 k-points, 24-point k-mesh for the field's response in a reduced basis): 7.3 min on 16 vCPUs (AMD EPYC).", "phono3py and FourPhonon, phonon Boltzmann transport with three-phonon scattering and randomly sampled four-phonon processes, after a fit of force constants to given forces (38 atoms, 126 three-phonon q-points): 8.3 min on 16 vCPUs (AMD EPYC).", "Together these used 9.2 vCPU-hours."]}}